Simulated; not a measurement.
{"formula": "Y2Au4ZnAl3", "space_group": "P-4m2", "property": "orbital make-up of the electronic states", "method": {"name": "r²SCAN, with Löwdin's projections of the states", "program": "our DFT code", "known_error": "In our tests on 61 crystals, our DFT code and VASP agreed within 0.05 eV on a centre and 1 point on a share nine times in ten, but another choice of orbitals often changes a share by 10 to 60% of itself, and typically moves a centre by 0.1 eV, or by 0.3 for an early metal's d and 0.7 for a metal's p."}, "notes": ["Our DFT code projects the states on free atoms' orbitals, made orthogonal by Löwdin's method, and our own script averages over energy, so counts and shares are approximate.", "A shell's centre is the mean energy of the middle 80% of its filled states, over all its element's atoms, and its marks are the means around their 10% and 90% points. Its count includes its share of the bonds, so a formally empty shell has one too.", "In our tests against measurement (in arXiv:1505.05245 and arXiv:2007.11150), r²SCAN put the d states of Zn and Cd 1.6 to 3.2 eV too high.", "Energies are from the Fermi level, and states are counted down to −12 eV, or −17 for Y 4d, Zn 3d and Al 3p. A shell may have gaps between its marks, so its centre is a mean and needn't be a level. Weight in a distant band can pull a mark far out, and the centre too.", "Densities of states are of both spins, and are converged to about 5%, except beside narrow peaks and in dips. Those at the Fermi level are averaged over about 0.1 eV, so beside a steep edge they take in its tail.", "The rest of the states lies in shells that aren't named, such as most elements' outer s, or in no orbital, as between the atoms. Most metals' empty p shells aren't projected on, so their neighbours' counts and shares take in part of that weight.", "The d shell of Y is wide enough to take in part of the neighbours' states, so its weight in the filled states and at the Fermi level can be too high.", "These states are calculated without spin–orbit coupling, which would split Au 5d."], "structure": {"cell": {"a": 4.313, "c": 10.455}, "sites": [["Y", "2g", 0, 0.5, 0.2532], ["Au", "1a", 0, 0, 0], ["Au", "1b", 0.5, 0.5, 0], ["Au", "2g", 0, 0.5, 0.6352], ["Zn", "1c", 0.5, 0.5, 0.5], ["Al", "1d", 0, 0, 0.5], ["Al", "2g", 0, 0.5, 0.8685]], "relaxed_in": "r²SCAN", "starting_structure": "a calculated one from the Alexandria database"}, "values": {"filled_shells": {"Y 4d": {"electrons_per_atom": 2.1, "centre_eV": -2.24, "lower_mark_eV": -6.6, "upper_mark_eV": -0.2}, "Au 5d": {"electrons_per_atom": 9.6, "centre_eV": -5.47, "lower_mark_eV": -6.8, "upper_mark_eV": -4.2}, "Zn 3d": {"electrons_per_atom": 10.0, "centre_eV": -7.41, "lower_mark_eV": -7.6, "upper_mark_eV": -6.1}, "Al 3p": {"electrons_per_atom": 2.6, "centre_eV": -3.23, "lower_mark_eV": -7.0, "upper_mark_eV": -0.5}}, "states_at_the_fermi_level_per_eV_per_atom": 0.45, "mean_states_per_eV_per_atom_in_ranges_from_the_fermi_level": {"−1.5 to 0 eV": 0.48, "−0.3 to 0 eV": 0.46, "0 to 0.3 eV": 0.44, "0 to 1.5 eV": 0.35}, "shares_at_the_fermi_level_percent": {"Y 4d": 43, "Al 3p": 30, "Au 5d": 8, "the rest": 19}, "states_at_the_fermi_level_per_eV_per_atom_of_its_element": {"Y 4d": 0.97, "Au 5d": 0.096, "Zn 3d": 0.011, "Al 3p": 0.45}}, "ground_state": {"method": "r²SCAN", "program": "our DFT code", "energy_above_hull_meV_per_atom": 19, "magnetic_order": "none"}, "notes_on_the_results": {"notes": ["Within 1.5 eV of the Fermi level the density of states, per eV and atom and averaged over about 0.1 eV, is highest (0.60) at −0.50 eV. Within 1.5 eV of the Fermi level it is lowest (0.30) at +1.25 eV."]}, "run_times": {"this_property": ["Our DFT code, r²SCAN single point with density of states (10 atoms, 256 k-points, 1,575-point k-mesh for the density of states): 28 s on 16 vCPUs (AMD EPYC)."]}}